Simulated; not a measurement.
{"formula": "InGaAlSb3", "space_group": "Imm2", "property": "Seebeck coefficient against doping and temperature", "of": {"carriers": "electrons"}, "method": {"name": "Boltzmann equation at a constant relaxation time, on r²SCAN's bands with spin–orbit coupling and without rVV10", "program": "The DFT code and BoltzTraP2 26.3.1", "known_error": "In our tests on 18 doped crystals with gaps under 1 eV in r²SCAN, it missed 76 measured coefficients by 24 μV/K in the median, and nine in ten by under 100. Our checks add no k-points between the lines that a note describes, so a value can occasionally be off by several times what they show, above all where many bands cross near an edge, as in a supercell."}, "notes": ["Each mass is that of one parabolic band with as many electrons and the same conductivity or Seebeck coefficient. Those are of the electrons alone, and count the undoped crystal's own among them.", "The values without an axis are for grains of all orientations side by side.", "While one sign of carrier conducts, the coefficient depends on how the relaxation time changes with energy, and not on its length. The second set of values has scattering in proportion to the density of states, which in doped crystals missed measurements by more, nearly always falling short, and sometimes had the wrong sign.", "The highest power factor is sought among the dopings of 10¹⁷ to 10²¹ per cm³ that give the coefficient the carriers' own sign, and leave the Fermi level within 0.5 eV of the gap.", "Doping only moves the Fermi level in the static crystal's bands, which is crude at 10²¹ per cm³. Phonon drag and polarons are left out, and whether the crystal can be so doped or so heated isn't calculated.", "The remaining notes are on the crystal's structure and ground state.", "Without spin–orbit coupling, a narrow gap in r²SCAN+rVV10 of a compound of Sb, Te, Hg or Tl can be too wide as well as too narrow.", "With spin–orbit coupling a gap in r²SCAN+rVV10 is usually too narrow, so it needn't be nearer the real one than the gap without."], "caution": "Some of these results are doubtful; see the notes after them.", "structure": {"cell": {"a": 4.417, "b": 4.424, "c": 18.834}, "sites": [["In", "2a", 0, 0, 0], ["Ga", "2a", 0, 0, 0.3305], ["Al", "2a", 0, 0, 0.6705], ["Sb", "2b", 0, 0.5, 0.2509], ["Sb", "2b", 0, 0.5, 0.5911], ["Sb", "2b", 0, 0.5, 0.9095]], "relaxed_in": "r²SCAN+rVV10", "starting_structure": "a calculated one from the Materials Project"}, "values": {"net_doping_per_cm3": [1e+18, 1e+19, 1e+20, 1e+21], "seebeck_coefficient_microvolt_per_K": {"300 K": [-149, -119, -97, null], "600 K": [-358, -246, -152, null], "900 K": [-329, -337, -197, null]}, "seebeck_coefficient_with_scattering_by_density_of_states_microvolt_per_K": {"300 K": [-80, 38, -22, null], "600 K": [-187, -33, 5, null], "900 K": [-237, -113, -10, null]}, "seebeck_coefficient_by_axis_microvolt_per_K": {"a": {"300 K": [-153, -132, -92, null], "600 K": [-371, -255, -151, null], "900 K": [-364, -344, -198, null]}, "b": {"300 K": [-147, -108, -104, null], "600 K": [-350, -242, -158, null], "900 K": [-320, -337, -201, null]}, "c": {"300 K": [-146, -113, -96, null], "600 K": [-346, -237, -148, null], "900 K": [-286, -326, -189, null]}}, "conductivity_over_relaxation_time_1e18_per_ohm_m_s": {"300 K": [0.4, 2.4, 16, null], "600 K": [0.26, 2.0, 15, null], "900 K": [0.33, 1.6, 14, null]}, "conductivity_over_relaxation_time_by_axis_1e18_per_ohm_m_s": {"a": {"300 K": [0.45, 2.9, 20, null], "600 K": [0.3, 2.5, 19, null], "900 K": [0.4, 2.1, 17, null]}, "b": {"300 K": [0.43, 2.4, 15, null], "600 K": [0.26, 2.0, 15, null], "900 K": [0.34, 1.7, 14, null]}, "c": {"300 K": [0.33, 1.8, 12, null], "600 K": [0.2, 1.5, 11, null], "900 K": [0.26, 1.2, 9.7, null]}}, "undoped_seebeck_coefficient_microvolt_per_K": {"300 K": -524, "600 K": -280, "900 K": -206}, "undoped_seebeck_coefficient_with_scattering_by_density_of_states_microvolt_per_K": {"300 K": -748, "600 K": -378, "900 K": -255}, "undoped_seebeck_coefficient_by_axis_microvolt_per_K": {"a": {"300 K": -560, "600 K": -332, "900 K": -262}, "b": {"300 K": -492, "600 K": -263, "900 K": -193}, "c": {"300 K": -518, "600 K": -232, "900 K": -144}}, "undoped_conductivity_over_relaxation_time_1e18_per_ohm_m_s": {"300 K": 0.00011, "600 K": 0.026, "900 K": 0.25}, "undoped_conductivity_over_relaxation_time_by_axis_1e18_per_ohm_m_s": {"a": {"300 K": 0.00012, "600 K": 0.03, "900 K": 0.3}, "b": {"300 K": 0.00012, "600 K": 0.028, "900 K": 0.26}, "c": {"300 K": 9.1e-05, "600 K": 0.022, "900 K": 0.2}}, "undoped_carriers_of_each_sign_per_cm3": {"300 K": 200000000000000.0, "600 K": 7.6e+16, "900 K": 1e+18}, "fermi_level_above_the_conduction_band_bottom_eV": {"300 K": [0.05, 0.18, 0.3, null], "600 K": [-0.03, 0.11, 0.27, null], "900 K": [-0.12, 0.02, 0.23, null]}, "conductivity_mass_in_electron_masses": {"300 K": [0.07, 0.12, 0.18, null], "600 K": [0.11, 0.14, 0.19, null], "900 K": [0.16, 0.17, 0.21, null]}, "seebeck_mass_in_electron_masses": {"300 K": [0.06, 0.21, 0.75, null], "600 K": [0.18, 0.33, 0.67, null], "900 K": [0.41, 0.48, 0.67, null]}, "highest_power_factor_over_relaxation_time_1e10_W_per_m_K2_s": {"300 K": 15, "600 K": 35, "900 K": 59}, "doping_at_that_power_factor_per_cm3": {"300 K": 9e+19, "600 K": 1e+20, "900 K": 2e+20}, "seebeck_coefficient_at_that_power_factor_microvolt_per_K": {"300 K": -100, "600 K": -135, "900 K": -143}, "gap_of_these_bands_eV": 0.44}, "ground_state": {"method": "r²SCAN+rVV10", "program": "dft", "energy_above_hull_meV_per_atom": 13, "magnetic_order": "none"}, "notes_on_the_results": {"notes": ["The undoped crystal's own electrons and holes change the coefficient by 10 μV/K or more up to 10¹⁸ per cm³ at 900 K, and the second set's often at heavier doping and lower temperature too. Those values hang on the gap, and on giving electrons and holes the same relaxation time. r²SCAN usually makes a gap too narrow. HSE06 gives these bands a gap of 0.72 eV.", "The bands have a gap of 0.44 eV, against a gap of 0.65 eV without spin–orbit coupling.", "Within 0.3 eV of their bottom, the conduction bands have minima at Γ (one valley), at a point near k = (0, 0.36, 1) (2 valleys, 0.18 eV higher), at a point near k = (0.37, 0, 0.99) (2 valleys, with one spin, 0.23 eV higher), at a point near k = (0.37, 0, 0.99) (2 valleys, with one spin, 0.26 eV higher) and further off at other points. Here k is in the reciprocal axes of the conventional cell. Valleys with a barrier of under 15 meV between them count as one. Where the coupling parts the spins, a valley that is named for a point may lie beside it. Where two bands cross, the interpolation can make the crossing look like a valley.", "The sums count the calculated bands' states within 1.2 eV of the band edges, with BoltzTraP2's limit on the Fermi function's argument (fd._FD_XMAX) set to 60. For the second set, our script finds the mean squared velocity at each energy in bins of 0.005 meV, on up to eight randomly shifted k-meshes.", "BoltzTraP2 interpolated the bands from 1,016 k-points that symmetry leaves distinct, and misses further points near the edges by about 1 meV. The crystal's lattice planes lie up to 9.4 Å apart, so each k-point near a band edge was put on a line of 16 across the zone, at right angles to those planes. As a check, the sums were repeated with lines of half as many, and with a Fourier series that is smoother from one line to the next, each time with other random shifts. That changes the given tables of Seebeck coefficients and conductivities by 2% or less, with a coefficient's size taken as at least 86 μV/K and at most 500.", "The undoped values hang on the gap, and the coefficient above all on the assumption that electrons and holes have the same relaxation time. At 300 and 600 K they hold only for a perfect crystal, since a real one's defects can outnumber so few carriers.", "A null Seebeck coefficient at one doping is where the Fermi level would lie over 0.5 eV beyond the gap, which wasn't calculated."]}, "run_times": {"this_property": ["r²SCAN single point, 2 runs (6 atoms): 11 s (48 k-points) and 31 s (200 k-points) on 4 vCPUs (AMD EPYC).", "r²SCAN single point with band energies, 2 runs (6 atoms, 147 k-points): 13 s (bands at 4 k-points) and 29 s (bands at 110 k-points) on 4 vCPUs (AMD EPYC).", "r²SCAN+SOC single point with band energies, 4 runs (6 atoms, 100 k-points): from 19 s (bands at 27 k-points) to 43 s (bands at 49 k-points) on 16 vCPUs, summing to 1.9 min.", "r²SCAN+SOC single point with band energies, 4 runs (6 atoms, 100 k-points, bands at 195 k-points): 1.9 to 2.3 min each on 4 vCPUs (Intel Xeon), summing to 7.9 min.", "BoltzTraP2, band interpolation and Boltzmann transport, 3 runs (6 atoms, 12 bands): from 49 s (1,016 irreducible k-points) to 51 s (613 irreducible k-points) on 4 vCPUs (AMD EPYC), summing to 2.5 min.", "BoltzTraP2, band interpolation and search for valleys (6 atoms, 12 bands, 242 irreducible k-points): 10 s on 4 vCPUs (Intel Xeon).", "Together these used 79 vCPU-minutes."]}}